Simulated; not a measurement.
{"formula": "In6SnBi2", "space_group": "Amm2", "property": "Mössbauer parameters", "of": {"nucleus": "119Sn"}, "method": {"name": "r²SCAN+rVV10", "program": "dft", "known_error": "In our tests its isomer shifts missed 27 measured ones by 0.12 mm/s on average, and its splittings were typically a quarter off, and too large for tin(II)."}, "notes": ["The parameters are for atoms at rest. Velocities are for the γ ray of 23.87 keV. The splitting has the sign of eQVzz, for the excited level's tabulated quadrupole moment Q of −132 mb (Stone, IAEA, INDC(NDS)-0833, 2021).", "The isomer shift is against CaSnO₃ or SnO₂, from the density at the nucleus by a straight line that is fitted to the measured shifts of 27 sites. How well it ranks similar crystals hasn't been tested.", "Spin–orbit coupling is left out, which can move the gradients at and beside In, Sn and Bi. In our tests it moved some heavy elements' by next to nothing, and Bi's in Bi₂Se₃ by over half."], "values": {"sites": {"Sn": {"isomer_shift_mm_per_s": 2.39, "quadrupole_splitting_mm_per_s": -0.72, "Vzz_1e21_V_per_m2": 8.71, "asymmetry": 0.09, "Vzz_axis": "along b"}}}, "structure": {"cell": {"a": 4.437, "b": 15.881, "c": 7.398}, "sites": [["In", "2a", 0, 0, 0], ["In", "2b", 0.5, 0, 0.3075], ["In", "4d", 0, 0.206, 0.4079], ["In", "4e", 0.5, 0.131, 0.6841], ["Sn", "2a", 0, 0, 0.5868], ["Bi", "4e", 0.5, 0.1661, 0.0925]], "relaxed_in": "r²SCAN+rVV10", "starting_structure": "a calculated one from the Alexandria database"}, "ground_state": {"method": "r²SCAN+rVV10", "program": "dft", "energy_above_hull_meV_per_atom": 65, "magnetic_order": "none"}, "notes_on_the_results": {"notes": ["By Löwdin's projections, Sn's valence shell holds 1.41 s and 2.58 p electrons, of which the p orbital along the axis of Vzz holds 0.80 electrons, and the two across it 0.89 each on average. These counts move charge from anions to cations, so they compare only between sites with like neighbours, and to about 0.03 electron. In our tests an imbalance of under 0.2 electron followed the gradient poorly. In a few test crystals an s electron was worth about +3.6 mm/s of shift, and a p electron −0.4."]}, "run_times": {"this_property": ["r²SCAN+rVV10 single point with electric field gradients, 2 runs (9 atoms): 23 s (1,620 k-points) and 35 s (720 k-points) on 16 vCPUs.", "r²SCAN+rVV10 single point (9 atoms, 324 k-points): 11 s on 16 vCPUs (AMD EPYC).", "Together these used 18 vCPU-minutes."]}}